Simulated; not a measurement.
{"formula": "Fe2Al3Si", "space_group": "Fd-3m", "property": "shifts of the vibrations at Γ with pressure", "method": {"name": "harmonic modes at Γ, from force constants by displacements in r²SCAN, in cells with 2% less and more volume, with the shape and atoms relaxed, in the same magnetic order", "program": "The DFT code, with our own scripts for the modes and their slopes", "known_error": "In our only test on a metal, Sb, the slope was nearly twice the measured one, while in 14 insulators without moments, half of 62 measured slopes, all under 10 cm⁻¹ per GPa, were met within 0.4."}, "notes": ["A Grüneisen parameter is −d ln ν/d ln V, and a slope is that times the frequency over the bulk modulus, both at zero pressure and 0 K.", "In our tests, two codes' Grüneisen parameters differed by up to 0.15 for lines above 170 cm⁻¹, and mostly by up to 0.4 for those from 90 to 150, and none under 90 was compared.", "The k-points can move a metal's low modes far: in our tests a denser mesh raised one by half in one metal, and made a large imaginary one real in another.", "The remaining notes are on the crystal's structure and ground state.", "r²SCAN puts the magnetic metals Cr, Fe and Co too low in energy beside many of their compounds, so one that has been made can seem unstable, most of all where that element is among its competing phases.", "r²SCAN can give a metal moments that are too large, or that the real one lacks, and can choose the wrong order."], "caution": "Some of these results are doubtful; see the notes after them.", "structure": {"origin_choice": 2, "cell": {"a": 10.727}, "sites": [["Fe", "32e", 0.2148, 0.2148, 0.2148], ["Al", "48f", 0.4232, 0.125, 0.125], ["Si", "16c", 0, 0, 0]], "relaxed_in": "r²SCAN", "starting_structure": "a calculated one from the Materials Project"}, "values": {"highest_mode_slope_cm-1_per_GPa": 5.2, "highest_mode_gruneisen_parameter": 1.69, "least_gruneisen_parameter_of_modes_from_50_cm-1": 0.87, "modes": [{"frequency_cm-1": 182, "symmetry": "T1u", "allowed_in": "infrared", "gruneisen_parameter": 2.62, "slope_cm-1_per_GPa": 3.5, "kinetic_energy_and_motion": "Fe 49%, Si 26%, Al 24%"}, {"frequency_cm-1": 191, "symmetry": "T2g", "allowed_in": "Raman", "gruneisen_parameter": 1.31, "slope_cm-1_per_GPa": 1.9, "kinetic_energy_and_motion": "Fe 89%"}, {"frequency_cm-1": 196, "symmetry": "Eu", "allowed_in": "neither Raman nor infrared", "gruneisen_parameter": 1.46, "slope_cm-1_per_GPa": 2.1, "kinetic_energy_and_motion": "Al 79%, Si 21%"}, {"frequency_cm-1": 199, "symmetry": "T1g", "allowed_in": "neither Raman nor infrared", "gruneisen_parameter": 1.3, "slope_cm-1_per_GPa": 1.9, "kinetic_energy_and_motion": "Al 92%"}, {"frequency_cm-1": 201, "symmetry": "Eg", "allowed_in": "Raman", "gruneisen_parameter": 1.62, "slope_cm-1_per_GPa": 2.4, "kinetic_energy_and_motion": "Al 51%, Fe 49%"}, {"frequency_cm-1": 207, "symmetry": "T1g", "allowed_in": "neither Raman nor infrared", "gruneisen_parameter": 1.35, "slope_cm-1_per_GPa": 2.1, "kinetic_energy_and_motion": "Fe 81%, Al 19%"}, {"frequency_cm-1": 208, "symmetry": "T2u", "allowed_in": "neither Raman nor infrared", "gruneisen_parameter": 0.87, "slope_cm-1_per_GPa": 1.4, "kinetic_energy_and_motion": "Fe 78%, Si 21%"}, {"frequency_cm-1": 213, "symmetry": "T1u", "allowed_in": "infrared", "gruneisen_parameter": 1.9, "slope_cm-1_per_GPa": 3.0, "kinetic_energy_and_motion": "Al 62%, Fe 36%"}, {"frequency_cm-1": 241, "symmetry": "T2g", "allowed_in": "Raman", "gruneisen_parameter": 1.52, "slope_cm-1_per_GPa": 2.7, "kinetic_energy_and_motion": "Al 95%"}, {"frequency_cm-1": 243, "symmetry": "T1u", "allowed_in": "infrared", "gruneisen_parameter": 1.65, "slope_cm-1_per_GPa": 3.0, "kinetic_energy_and_motion": "Si 42%, Al 38%, Fe 20%; stretches Fe–Si"}, {"frequency_cm-1": 255, "symmetry": "T1u", "allowed_in": "infrared", "gruneisen_parameter": 2.09, "slope_cm-1_per_GPa": 4.0, "kinetic_energy_and_motion": "Al 58%, Si 31%"}, {"frequency_cm-1": 261, "symmetry": "Eg", "allowed_in": "Raman", "gruneisen_parameter": 1.12, "slope_cm-1_per_GPa": 2.2, "kinetic_energy_and_motion": "Fe 51%, Al 49%"}, {"frequency_cm-1": 262, "symmetry": "A2u", "allowed_in": "neither Raman nor infrared", "gruneisen_parameter": 1.54, "slope_cm-1_per_GPa": 3.0, "kinetic_energy_and_motion": "Fe 81%"}, {"frequency_cm-1": 267, "symmetry": "T2u", "allowed_in": "neither Raman nor infrared", "gruneisen_parameter": 1.51, "slope_cm-1_per_GPa": 3.0, "kinetic_energy_and_motion": "Al 62%, Si 33%"}, {"frequency_cm-1": 273, "symmetry": "A1g", "allowed_in": "Raman", "gruneisen_parameter": 1.78, "slope_cm-1_per_GPa": 3.6, "kinetic_energy_and_motion": "Al 58%, Fe 42%"}, {"frequency_cm-1": 274, "symmetry": "Eu", "allowed_in": "neither Raman nor infrared", "gruneisen_parameter": 0.87, "slope_cm-1_per_GPa": 1.8, "kinetic_energy_and_motion": "Fe 78%"}, {"frequency_cm-1": 290, "symmetry": "T2g", "allowed_in": "Raman", "gruneisen_parameter": 1.34, "slope_cm-1_per_GPa": 2.9, "kinetic_energy_and_motion": "Fe 86%"}, {"frequency_cm-1": 294, "symmetry": "A1g", "allowed_in": "Raman", "gruneisen_parameter": 1.56, "slope_cm-1_per_GPa": 3.4, "kinetic_energy_and_motion": "Fe 58%, Al 42%"}, {"frequency_cm-1": 301, "symmetry": "A2u", "allowed_in": "neither Raman nor infrared", "gruneisen_parameter": 1.82, "slope_cm-1_per_GPa": 4.1, "kinetic_energy_and_motion": "Al 88%"}, {"frequency_cm-1": 309, "symmetry": "T2g", "allowed_in": "Raman", "gruneisen_parameter": 1.42, "slope_cm-1_per_GPa": 3.3, "kinetic_energy_and_motion": "Al 86%"}, {"frequency_cm-1": 313, "symmetry": "T2u", "allowed_in": "neither Raman nor infrared", "gruneisen_parameter": 1.5, "slope_cm-1_per_GPa": 3.5, "kinetic_energy_and_motion": "Al 74%, Si 20%"}, {"frequency_cm-1": 326, "symmetry": "T1u", "allowed_in": "infrared", "gruneisen_parameter": 1.94, "slope_cm-1_per_GPa": 4.7, "kinetic_energy_and_motion": "Al 77%"}, {"frequency_cm-1": 334, "symmetry": "T1g", "allowed_in": "neither Raman nor infrared", "gruneisen_parameter": 1.74, "slope_cm-1_per_GPa": 4.3, "kinetic_energy_and_motion": "Al 89%"}, {"frequency_cm-1": 368, "symmetry": "Eu", "allowed_in": "neither Raman nor infrared", "gruneisen_parameter": 1.39, "slope_cm-1_per_GPa": 3.8, "kinetic_energy_and_motion": "Si 65%, Fe 21%; stretches Fe–Si"}, {"frequency_cm-1": 371, "symmetry": "T2g", "allowed_in": "Raman", "gruneisen_parameter": 1.73, "slope_cm-1_per_GPa": 4.8, "kinetic_energy_and_motion": "Al 93%"}, {"frequency_cm-1": 398, "symmetry": "T2u", "allowed_in": "neither Raman nor infrared", "gruneisen_parameter": 1.56, "slope_cm-1_per_GPa": 4.6, "kinetic_energy_and_motion": "Al 63%, Si 26%"}, {"frequency_cm-1": 412, "symmetry": "A2u", "allowed_in": "neither Raman nor infrared", "gruneisen_parameter": 1.53, "slope_cm-1_per_GPa": 4.7, "kinetic_energy_and_motion": "Si 86%; stretches Fe–Si"}, {"frequency_cm-1": 416, "symmetry": "T1u", "allowed_in": "infrared", "gruneisen_parameter": 1.69, "slope_cm-1_per_GPa": 5.2, "kinetic_energy_and_motion": "Si 79%, Fe 18%; stretches Fe–Si"}], "bulk_modulus_GPa": 134}, "ground_state": {"method": "r²SCAN", "program": "dft", "energy_above_hull_meV_per_atom": 8, "magnetic_order": "antiferromagnetic"}, "notes_on_the_results": {"notes": ["If it's really a metal, free electrons largely hide the infrared lines.", "A separate calculation of its harmonic spectrum, by frozen waves, found no imaginary mode at its own wavevectors."]}, "run_times": {"this_property": ["r²SCAN relaxation in a fixed cell, 3 runs (24 atoms, 7×7×7 k-mesh, spin-polarised): from 35 s (3 steps) to 58 s (4 steps) on 16 vCPUs (AMD EPYC), summing to 2.3 min.", "r²SCAN finite-difference Γ-point phonons with their ground state, 3 runs (24 atoms, 7×7×7 k-mesh, spin-polarised): 19 to 20 min each on 16 vCPUs (AMD EPYC), summing to 60 min.", "Together these used 17 vCPU-hours."]}}